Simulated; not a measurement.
{"formula": "KPrTe4", "space_group": "P4/nbm", "property": "lattice thermal conductivity", "of": {"temperature_K": 600}, "method": {"name": "the phonons' Boltzmann equation with three-phonon, four-phonon and isotope scattering, and wave-like tunnelling between branches, on forces from r²SCAN+rVV10", "program": "Our DFT code, phono3py 4.13 and FourPhonon 1.3, with our own scripts for the force constants", "known_error": "In our tests near 300 K, some in PBEsol, crystals that were too anharmonic for this method or had imaginary modes came out at 0.3 to 4 times the measured value."}, "notes": ["Wavevectors q are in the reciprocal axes of the conventional cell.", "Our tests of these vibrations against measurement had no crystal with a partly filled 4f shell in the core.", "The values leave out spin–orbit coupling.", "The remaining notes are on the crystal's structure and ground state.", "Pr is calculated as trivalent, with its 4f electrons held in the core, so their moment and levels are left out. Its PAW file is pslibrary's, regenerated with an added f projector that was set by agreement with VASP.", "Without spin–orbit coupling, a narrow gap in r²SCAN+rVV10 of a compound of Sb, Te, Hg or Tl can be too wide as well as too narrow.", "The ground state's values with spin–orbit coupling are our DFT code's without it, plus the changes that VASP finds in r²SCAN, since our DFT code can't add it with our PAW files that hold 4f electrons in the core."], "caution": "Some of these results are doubtful; see the notes after them.", "values": {"conductivity_W_per_m_K": null}, "structure": {"origin_choice": 2, "cell": {"a": 6.946, "c": 8.707}, "sites": [["K", "2a", 0.25, 0.25, 0], ["Pr", "2b", 0.25, 0.25, 0.5], ["Te", "8m", 0.1078, 0.8922, 0.2789]], "relaxed_in": "r²SCAN+rVV10", "starting_structure": "a measured one from the Crystallography Open Database"}, "ground_state": {"method": "r²SCAN+rVV10", "program": "our DFT code", "energy_above_hull_meV_per_atom": 0, "magnetic_order_without_4f_moments": "none"}, "notes_on_the_results": {"notes": ["The conductivity isn't settled, since in displacements as large as thermal motion's at 600 K the cubic forces are 31.7% of the harmonic ones, and we trust force constants of the lattice at rest only up to 30%. Its phonons' widths are on average 5.7% of their frequencies. The fitted force constants give no imaginary phonon.", "The solution itself came to 0.70 W/(m K), as a mean over directions. That and the figures below may be far off, and count as no values. In our tests, crystals that were too anharmonic mostly came out at 0.4 to 0.9 times their measured conductivities, but CuI at 4 times. The force constants were fitted to the forces in 76 randomly displaced supercells, with Born charges found by perturbation theory in our DFT code with r²SCAN.", "By direction, the solution came to 0.87 W/(m K) in the plane of a and b, and 0.35 along c.", "The heat capacity is 1.18 MJ/(m³ K). In displacements as large as classical thermal motion's, the cubic forces are 32% of the harmonic ones. The strongest bonds set that figure, which says little of a loosely held atom. Over all the modes, most of which carry little heat, the phonons' widths are on average 5.7% of their frequencies. Four-phonon collisions make 11% of the scattering of those that carry the heat.", "Half of the heat is carried by phonons below 31 cm⁻¹, and nine tenths below 76, in a spectrum that reaches 179 and whose widest gap runs from 154 to 170. Half is carried by free paths of over 9.2 nm, in modes that hold 1.2% of the heat capacity. Half is carried by phonons that are faster than 1.6 km/s, and half by those that live longer than 5.1 ps. These medians follow whichever modes still carry the heat, so more scattering can raise them. Those figures are of the mean over directions. In the worst one, half of the heat is carried by modes that hold 0.30% of the heat capacity, and the carriers' velocities have a median component that way of 1.00 km/s, and their lifetimes a median of 7.9 ps. In the best, those are 0.79%, 1.5 km/s and 4.8 ps.", "By frequency, 27% of the heat is carried below 20 cm⁻¹, and from there, in steps of 10 cm⁻¹, the shares are 20, 17, 15, 6, 4, 4, 3 and 2%, with 3% above 100. By branch, counted from the lowest at each wavevector, the first 6 carry 20, 26, 24, 5, 4 and 2%, and the other 30 together 18%.", "These are the 8 modes with the largest shares of the heat on this mesh of 567 wavevectors, each with its number of equivalent wavevectors, its frequency, speed and lifetime, and their joint share: branch 3 at q = (1/9, 0, 0), ×4, 18 cm⁻¹, 3.3 km/s, 27 ps, 6.7%; branch 3 at q = (1/9, 1/9, 0), ×4, 30 cm⁻¹, 3.7 km/s, 14 ps, 3.7%; branch 1 at q = (1/9, 0, 1/7), ×8, 13 cm⁻¹, 1.6 km/s, 31 ps, 3.1%; branch 2 at q = (1/9, 0, 0), ×4, 14 cm⁻¹, 2.6 km/s, 20 ps, 3.1%; branch 2 at q = (1/9, 0, 1/7), ×8, 17 cm⁻¹, 2.3 km/s, 15 ps, 3.0%; branch 3 at q = (1/9, 0, 1/7), ×8, 22 cm⁻¹, 2.8 km/s, 7.5 ps, 2.3%; branch 2 at q = (2/9, 1/9, 0), ×8, 23 cm⁻¹, 2.5 km/s, 12 ps, 2.1%; branch 3 at q = (1/9, 1/9, 1/7), ×8, 31 cm⁻¹, 3.3 km/s, 5.1 ps, 2.0%. The modes nearest Γ also stand for the longer waves that the mesh misses, so their shares, and those of the lowest frequencies, depend on the mesh.", "It would be 10% higher without four-phonon scattering, the same with one isotope of each element, and the same by relaxation times. Tunnelling between modes gives 18% of it, or 0.13 W/(m K), which is left out of the shares of the heat above. Our own correction for the longest sound waves, which phono3py's mesh samples poorly, gives 10% of the conductivity. In grains of 100 nm, whose walls scatter every phonon, it is 0.60 W/(m K), or 86% as much. That includes 0.13 W/(m K) of tunnelling, which was calculated again with the walls' scattering added to the modes' widths. Of the heat in those grains, tunnelling aside, half is carried below 36 cm⁻¹ and nine tenths below 81, and the lowest three branches carry 66%. With tunnelling, the conductivity within such a grain is 0.75 W/(m K) along a, 0.75 along b and 0.30 along c. Tunnelling isn't calculated again for the mean values without four-phonon scattering and with one isotope of each element, but is held at 0.13 W/(m K).", "By the fitted force constants, the lowest optical mode at Γ is 34 cm⁻¹, with 73% of its kinetic energy on Te and 25% on Pr; and the lowest mode of the waves that double the cell, at Z, is 23 cm⁻¹, moving the atoms mostly perpendicular to c, with 77% of its kinetic energy on Te and 23% on Pr. Under 40 cm⁻¹ the fit can be off by tens of cm⁻¹, and can hide a weak instability. A mode can be low because its atoms are heavy, so these shares needn't show which atom is held most loosely.", "At 600 K its phonons are strongly damped. Heat then also shifts their frequencies, which is left out, and can change the value by a third or more. The 4f levels of Pr, which scatter phonons and hold heat in a real crystal, are left out.", "A separate calculation of its harmonic spectrum, by frozen waves, found no imaginary mode at its own wavevectors."]}, "run_times": {"this_property": ["Drawing of randomly displaced supercells: 1 s on 4 vCPUs (AMD EPYC).", "Our DFT code, r²SCAN+rVV10 single point, 80 runs: from 20 s (36 atoms, 18 k-points) to 86 s (60 atoms, 18 k-points) on 16 vCPUs (AMD EPYC), summing to 62 min.", "Our DFT code, r²SCAN DFPT permittivity and Born charges with their ground state (12 atoms, 64 k-points, 240-point k-mesh for the field's response in a reduced basis): 5.8 min on 16 vCPUs (AMD EPYC).", "phono3py and FourPhonon, phonon Boltzmann transport with three-phonon scattering and randomly sampled four-phonon processes, after a fit of force constants to given forces (12 atoms, 567 three-phonon q-points): 96 s on 16 vCPUs (AMD EPYC).", "Together these used 18 vCPU-hours."]}}